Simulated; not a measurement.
{"formula": "GeF2", "space_group": "P2_12_12_1", "property": "shifts of the vibrations at Γ with pressure", "method": {"name": "harmonic modes at Γ, from force constants by displacements in r²SCAN+rVV10, in cells with 2% less and more volume, with the shape and atoms relaxed", "program": "The DFT code, with our own scripts for the modes and their slopes", "known_error": "In our tests on 14 insulators without moments, half of 62 measured slopes, all under 10 cm⁻¹ per GPa, were met within 0.4, and nine in ten within 1.1."}, "notes": ["A Grüneisen parameter is −d ln ν/d ln V, and a slope is that times the frequency over the bulk modulus, both at zero pressure and 0 K.", "Under 50 cm⁻¹ neither a Grüneisen parameter nor a slope counts as a value, since a small error in the forces can change them much.", "In our tests, two codes' Grüneisen parameters differed by up to 0.15 for lines above 170 cm⁻¹, and mostly by up to 0.4 for those from 90 to 150, and none under 90 was compared. For a line near 90 cm⁻¹ that pressure softens fast, they were −5.9 and −4.4.", "Polar modes are taken at their transverse frequencies.", "The remaining notes are on the crystal's structure and ground state.", "The gap of a halide in r²SCAN+rVV10 is typically 25 to 35% too narrow, by our tests."], "values": {"highest_mode_slope_cm-1_per_GPa": -6.3, "highest_mode_gruneisen_parameter": -0.21, "least_gruneisen_parameter_of_modes_from_50_cm-1": -0.4, "modes": [{"frequency_cm-1": 46, "symmetry": "A", "allowed_in": "Raman", "gruneisen_parameter": null, "slope_cm-1_per_GPa": null, "kinetic_energy_and_motion": "Ge 64%, F 36%"}, {"frequency_cm-1": 46, "symmetry": "B1", "allowed_in": "Raman and infrared", "gruneisen_parameter": null, "slope_cm-1_per_GPa": null, "kinetic_energy_and_motion": "Ge 71%, F 29%"}, {"frequency_cm-1": 60, "symmetry": "A", "allowed_in": "Raman", "gruneisen_parameter": 3.2, "slope_cm-1_per_GPa": 10.7, "kinetic_energy_and_motion": "Ge 54%, F 46%"}, {"frequency_cm-1": 78, "symmetry": "B3", "allowed_in": "Raman and infrared", "gruneisen_parameter": 3.8, "slope_cm-1_per_GPa": 16.2, "kinetic_energy_and_motion": "F 90%"}, {"frequency_cm-1": 80, "symmetry": "B2", "allowed_in": "Raman and infrared", "gruneisen_parameter": 3.0, "slope_cm-1_per_GPa": 13.2, "kinetic_energy_and_motion": "F 83%, Ge 17%"}, {"frequency_cm-1": 96, "symmetry": "A", "allowed_in": "Raman", "gruneisen_parameter": 0.5, "slope_cm-1_per_GPa": 2.6, "kinetic_energy_and_motion": "F 79%, Ge 21%"}, {"frequency_cm-1": 99, "symmetry": "B2", "allowed_in": "Raman and infrared", "gruneisen_parameter": 0.7, "slope_cm-1_per_GPa": 3.5, "kinetic_energy_and_motion": "F 58%, Ge 42%"}, {"frequency_cm-1": 105, "symmetry": "A", "allowed_in": "Raman", "gruneisen_parameter": 1.1, "slope_cm-1_per_GPa": 6.2, "kinetic_energy_and_motion": "F 79%, Ge 21%"}, {"frequency_cm-1": 106, "symmetry": "B3", "allowed_in": "Raman and infrared", "gruneisen_parameter": 1.9, "slope_cm-1_per_GPa": 11.1, "kinetic_energy_and_motion": "Ge 75%, F 25%"}, {"frequency_cm-1": 111, "symmetry": "B1", "allowed_in": "Raman and infrared", "gruneisen_parameter": 1.3, "slope_cm-1_per_GPa": 8.1, "kinetic_energy_and_motion": "F 60%, Ge 40%"}, {"frequency_cm-1": 130, "symmetry": "A", "allowed_in": "Raman", "gruneisen_parameter": 0.8, "slope_cm-1_per_GPa": 5.6, "kinetic_energy_and_motion": "Ge 50%, F 50%"}, {"frequency_cm-1": 132, "symmetry": "B2", "allowed_in": "Raman and infrared", "gruneisen_parameter": 1.1, "slope_cm-1_per_GPa": 8.4, "kinetic_energy_and_motion": "Ge 60%, F 40%"}, {"frequency_cm-1": 149, "symmetry": "B1", "allowed_in": "Raman and infrared", "gruneisen_parameter": 0.3, "slope_cm-1_per_GPa": 2.2, "kinetic_energy_and_motion": "Ge 58%, F 42%"}, {"frequency_cm-1": 151, "symmetry": "B3", "allowed_in": "Raman and infrared", "gruneisen_parameter": 0.5, "slope_cm-1_per_GPa": 4.1, "kinetic_energy_and_motion": "F 53%, Ge 47%"}, {"frequency_cm-1": 171, "symmetry": "B2", "allowed_in": "Raman and infrared", "gruneisen_parameter": 0.63, "slope_cm-1_per_GPa": 6.0, "kinetic_energy_and_motion": "F 81%, Ge 19%; stretches Ge–F"}, {"frequency_cm-1": 179, "symmetry": "B1", "allowed_in": "Raman and infrared", "gruneisen_parameter": -0.11, "slope_cm-1_per_GPa": -1.0, "kinetic_energy_and_motion": "F 93%"}, {"frequency_cm-1": 198, "symmetry": "B3", "allowed_in": "Raman and infrared", "gruneisen_parameter": 0.8, "slope_cm-1_per_GPa": 8.7, "kinetic_energy_and_motion": "F 70%, Ge 30%"}, {"frequency_cm-1": 199, "symmetry": "A", "allowed_in": "Raman", "gruneisen_parameter": 0.74, "slope_cm-1_per_GPa": 8.1, "kinetic_energy_and_motion": "F 63%, Ge 37%"}, {"frequency_cm-1": 212, "symmetry": "B2", "allowed_in": "Raman and infrared", "gruneisen_parameter": 0.5, "slope_cm-1_per_GPa": 5.8, "kinetic_energy_and_motion": "F 89%"}, {"frequency_cm-1": 231, "symmetry": "B1", "allowed_in": "Raman and infrared", "gruneisen_parameter": 0.71, "slope_cm-1_per_GPa": 9.0, "kinetic_energy_and_motion": "F 87%"}, {"frequency_cm-1": 234, "symmetry": "B3", "allowed_in": "Raman and infrared", "gruneisen_parameter": 0.46, "slope_cm-1_per_GPa": 5.9, "kinetic_energy_and_motion": "F 89%"}, {"frequency_cm-1": 238, "symmetry": "B2", "allowed_in": "Raman and infrared", "gruneisen_parameter": 0.21, "slope_cm-1_per_GPa": 2.7, "kinetic_energy_and_motion": "F 65%, Ge 35%"}, {"frequency_cm-1": 248, "symmetry": "A", "allowed_in": "Raman", "gruneisen_parameter": 0.42, "slope_cm-1_per_GPa": 5.7, "kinetic_energy_and_motion": "F 97%"}, {"frequency_cm-1": 250, "symmetry": "B3", "allowed_in": "Raman and infrared", "gruneisen_parameter": 0.18, "slope_cm-1_per_GPa": 2.4, "kinetic_energy_and_motion": "F 80%, Ge 20%"}, {"frequency_cm-1": 267, "symmetry": "B1", "allowed_in": "Raman and infrared", "gruneisen_parameter": 0.34, "slope_cm-1_per_GPa": 5.1, "kinetic_energy_and_motion": "F 91%"}, {"frequency_cm-1": 347, "symmetry": "A", "allowed_in": "Raman", "gruneisen_parameter": -0.37, "slope_cm-1_per_GPa": -7.2, "kinetic_energy_and_motion": "F 73%, Ge 27%; stretches Ge–F"}, {"frequency_cm-1": 372, "symmetry": "B2", "allowed_in": "Raman and infrared", "gruneisen_parameter": -0.17, "slope_cm-1_per_GPa": -3.5, "kinetic_energy_and_motion": "F 72%, Ge 28%; stretches Ge–F"}, {"frequency_cm-1": 398, "symmetry": "B1", "allowed_in": "Raman and infrared", "gruneisen_parameter": -0.14, "slope_cm-1_per_GPa": -3.2, "kinetic_energy_and_motion": "F 81%, Ge 19%; stretches Ge–F"}, {"frequency_cm-1": 462, "symmetry": "A", "allowed_in": "Raman", "gruneisen_parameter": -0.4, "slope_cm-1_per_GPa": -10.3, "kinetic_energy_and_motion": "F 77%, Ge 23%; stretches Ge–F"}, {"frequency_cm-1": 476, "symmetry": "B3", "allowed_in": "Raman and infrared", "gruneisen_parameter": -0.23, "slope_cm-1_per_GPa": -6.0, "kinetic_energy_and_motion": "F 75%, Ge 25%; stretches Ge–F"}, {"frequency_cm-1": 507, "symmetry": "B3", "allowed_in": "Raman and infrared", "gruneisen_parameter": -0.05, "slope_cm-1_per_GPa": -1.4, "kinetic_energy_and_motion": "F 84%, Ge 16%; stretches Ge–F"}, {"frequency_cm-1": 527, "symmetry": "B1", "allowed_in": "Raman and infrared", "gruneisen_parameter": -0.34, "slope_cm-1_per_GPa": -9.8, "kinetic_energy_and_motion": "F 83%, Ge 17%; stretches Ge–F"}, {"frequency_cm-1": 549, "symmetry": "B2", "allowed_in": "Raman and infrared", "gruneisen_parameter": -0.21, "slope_cm-1_per_GPa": -6.3, "kinetic_energy_and_motion": "F 79%, Ge 21%; stretches Ge–F"}], "bulk_modulus_GPa": 18, "percent_change_of_axes_for_1_percent_of_volume": {"a": 0.64, "b": 0.04, "c": 0.32}}, "structure": {"cell": {"a": 4.458, "b": 5.118, "c": 8.02}, "sites": [["Ge", "4a", 0.2479, 0.0052, 0.1271], ["F", "4a", 0.0399, 0.5886, 0.5275], ["F", "4a", 0.0691, 0.2337, 0.2841]], "relaxed_in": "r²SCAN+rVV10", "starting_structure": "a measured one from the Crystallography Open Database"}, "ground_state": {"method": "r²SCAN+rVV10", "program": "dft", "energy_above_hull_meV_per_atom": 21, "magnetic_order": "none"}, "notes_on_the_results": {"notes": ["A separate calculation of its harmonic spectrum, by frozen waves, found no imaginary mode at its own wavevectors.", "The remaining notes are on the crystal's structure and ground state.", "Its volume ends 9% smaller than in the measured structure from which it began. The calculation leaves out thermal and zero-point expansion."]}, "run_times": {"this_property": ["r²SCAN+rVV10 relaxation in a fixed cell, 8 runs (12 atoms, 224 k-points): from 10 s (1 step) to 22 s (6 steps) on 16 vCPUs (AMD EPYC), summing to 2.1 min.", "r²SCAN+rVV10 finite-difference Γ-point phonons with their ground state, 2 runs (12 atoms, 48 k-points): 38 to 39 s each on 16 vCPUs (AMD EPYC).", "r²SCAN+rVV10 finite-difference Γ-point phonons with their ground state (12 atoms, 48 k-points): 40 s on 16 vCPUs (AMD EPYC).", "Together these used 65 vCPU-minutes."]}}